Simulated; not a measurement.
{"formula": "Fe2Pt8Au", "space_group": "C2/m", "property": "magnetic ground state among collinear orders", "method": {"name": "r²SCAN", "program": "dft", "known_error": "On metals of V to Ni other than oxides and halides in our tests, it told rightly whether a magnet has a net moment or is an antiferromagnet in 82 of 96, made strong magnets' net moments 14% too large on average, and gave moments to 13 of 22 that have no magnetic order. Its competing phases and elements may have used any of our builds. Put on one zero, their energies agreed within 0.13 meV per atom in nine of ten, but about one magnetic run in fifty ended in another state."}, "notes": ["The moments are spins alone, and a site's is that within a sphere whose radius is about 0.4 of its atom's shortest bond.", "A label such as Pt1 counts that element's sites, in the structure's order.", "The values with spin–orbit coupling rest on a further run, with no atom moved and the spins started along c. All the others leave it out.", "Moments that are too large can reverse the polarisation's sign, as they do in iron.", "r²SCAN puts the magnetic metals Cr, Fe and Co too low in energy beside many of their compounds, so one that has been made can seem unstable, most of all where that element is among its competing phases.", "In our tests r²SCAN made most magnetic metals' net moments too large, a few by over half. A weak moment can be several times too large, and even a large one may not be real."], "caution": "Some of these results are doubtful; see the notes after them.", "values": {"magnetic_order": "ferromagnetic", "kind_of_order_is_decided_in_this_method": true, "net_moment_μB_per_formula_unit": 9.35, "magnetisation_T": 0.66, "site_moments_μB": {"Fe": 3.49, "Pt1": 0.36, "Pt2": 0.3, "Pt3": 0.35, "Pt4": 0.27, "Au": 0.06}, "spin_polarisation_at_fermi_level_percent": -21, "with_spin_orbit": {"sizes_of_spin_moments_μB": {"Fe": 3.46, "Pt": 0.28}, "net_spin_moment_μB_per_formula_unit": 8.98}, "without_it_on_the_same_k_points": {"sizes_of_spin_moments_μB": {"Fe": 3.49, "Pt": 0.31}, "net_spin_moment_μB_per_formula_unit": 9.27}, "list_of_orders": [{"order": "parallel spins", "energy_meV_per_magnetic_atom": 0}, {"order": "spins opposed in none of the Fe–Fe pairs at 2.92 Å, none at 4.67 Å and half at 6.12 Å", "energy_meV_per_magnetic_atom": 7.5}, {"order": "spins opposed in none of the Fe–Fe pairs at 2.92 Å, none at 4.67 Å and all at 6.12 Å", "energy_meV_per_magnetic_atom": 18.1}, {"order": "spins opposed in none of the Fe–Fe pairs at 2.92 Å, all at 4.67 Å and none at 6.12 Å", "energy_meV_per_magnetic_atom": 36}, {"order": "spins opposed in all of the Fe–Fe pairs at 2.92 Å, none at 4.67 Å and all at 6.12 Å", "energy_meV_per_magnetic_atom": 71}]}, "structure": {"cell": {"a": 14.084, "b": 3.914, "c": 6.264, "beta": 106.04}, "sites": [["Fe", "4i", 0.2737, 0, 0.3494], ["Pt", "4i", 0.1002, 0, 0.4658], ["Pt", "4i", 0.1829, 0, 0.9156], ["Pt", "4i", 0.353, 0, 0.7899], ["Pt", "4i", 0.4517, 0, 0.2772], ["Au", "2a", 0, 0, 0]], "relaxed_in": "r²SCAN", "starting_structure": "a calculated one from the Alexandria database"}, "ground_state": {"method": "r²SCAN", "program": "dft", "energy_above_hull_meV_per_atom": 57}, "notes_on_the_results": {"notes": ["By their coarse meshes of k-points, the list's energies can be several meV off.", "The polarisation is averaged over about 0.1 eV, and is negative since it favours the minority spin.", "This is the lowest state found from 15 collinear starts. The list's distances and energies, per Fe, are from rougher runs with fewer k-points, on the structure relaxed from parallel spins. With the two compared states relaxed and with the full k-points, the best other state of short period (spins opposed in none of the pairs at 2.92 Å, none at 4.67 Å and all at 6.12 Å) lies 18.3 meV per Fe higher. An order that turns over less often, as with two layers up and two down, or unevenly, as with one spin in four, lies closer to parallel spins, at +7.8 meV per Fe with the full k-points, but isn't counted as the best other state. The list leaves out further states, from +52 up."]}}